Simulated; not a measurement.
{"material": "amorphous SiO₂/largely crystalline HfO₂ with an oxide layer of 50% La and 50% Mg", "family": "dipole layers between amorphous silica and largely crystalline hafnia", "design": {"dopant": "La", "codopant": "Mg", "share": 50}, "added_cations_1e14_per_cm2": {"La": 3.63, "Mg": 3.63}, "method": "Learned potentials made this structure. NEP89 quenched the two films, and PET-MAD relaxed them, and then, with every mass set to 25 u, melted the middle of the stack at 5000 K, held it at 3200 K for 4.5 ps, cooled it to 1400 K in 9 ps and then to 100 K, and relaxed it. r²SCAN at 500 eV (PAW, Γ point, dipole correction) then relaxed it for up to 12 steps, towards 0.12 eV/Å. Atoms tagged 0 stayed where the potentials put them, and those tagged 2 moved as one body. The undoped stacks' and crystalline oxides' values were calculated beforehand in the DFT code, with the same PAW files. A threshold shift is the vacuum step of a blank, which is the same stack with a layer of HfO₂, less this stack's.", "check_against_measurements": "This method missed its check: for six elements, differences between mean shifts were 0.32 V off, where 0.25 was allowed and predicting no change gives 0.44. That supports a large change's direction, and not its size. The other quantities are unchecked.", "limits": "There is no silicon channel, gate metal or fixed charge, and the layer was put at the interface by hand. The potentials have no explicit long-range electrostatics. PET-MAD's energies favour large dipoles more than r²SCAN's do, so it probably exaggerates differences between layers. The slab's free faces can set its gap. The melt's height is fixed by an assumed volume for each oxide, which the added thickness mostly repeats.", "note": "This is one small glass. Its step scatters from glass to glass by 0.6 to 1.2 V, depending on the layer, so only the mean of many is a prediction. A state's shares are as the DFT code divides it among the atoms, and another division would give other shares.", "zero_of_the_shifts": "The blank only adds HfO₂ to HfO₂, which should shift nothing, yet its vacuum step lies 0.26 ± 0.05 V from that of the stack with no layer, for an unknown cause. So the zero of these shifts is unsure by about that much, and those from the blank were mostly more negative than the measured ones.", "threshold_shift_of_all_cells_V": {"mean": -0.512, "standard_error": 0.077, "cells": 128, "mean_from_the_stack_with_no_layer": -0.247}, "r2SCAN": {"vacuum_step_hafnia_less_silica_eV": 0.276, "slab_gap_eV": 2.073, "highest_filled_state_shares": {"Si": 0.0, "O": 0.94, "Hf": 0.05, "La": 0.01, "Mg": 0.0}, "lowest_empty_state_shares": {"Si": 0.53, "O": 0.47, "Hf": 0.0, "La": 0.0, "Mg": 0.0}, "threshold_shift_V": -2.358, "largest_force_left_eV_per_angstrom": 0.082, "dopants": {"La": {"effective_coordination_number": 5.55, "oxygen_bond_angstrom": 2.439, "share_of_its_oxygens_on_Si": 0.29, "share_of_its_oxygens_on_Hf": 0.76}, "Mg": {"effective_coordination_number": 3.8, "oxygen_bond_angstrom": 1.993, "share_of_its_oxygens_on_Si": 0.64, "share_of_its_oxygens_on_Hf": 0.27}}, "Si_O_Si_bridges": 42, "oxygens_on_one_Si": 11, "O_O_bonds": 0}, "structure_from_the_learned_potentials": {"cell_angstrom": [10.5, 10.5, 29.0], "elements": "Si Si Si O O Si O Si O O O O O Si O Si O Si O O O Si O O Si O O O O O Si Si Si O Si Si O Si O O O O Si O Si O O O O O Si Si O O O Si Si O O O Si O O Si O O O O O O O O Hf O O O Hf O O O O O O O O O O O Hf Hf O O O O Hf O Hf Hf Hf Hf Hf O O O O Hf O Hf O Hf Hf O O O O Hf O O Hf O Hf Hf Hf O O Hf Hf O Hf Hf O O O O Hf O O O O O O O O O La O O O O Mg La La O O O Mg Mg Mg O La O O", "tags": "100000100111101010100010000011111100110000011010001111111110111101101000122212212212222111111221112121211212122211211122211221112212212111221221111111111111111111", "positions_angstrom": [[3.904, 4.795, 11.666], [4.351, 6.326, 8.935], [2.448, 8.462, 8.086], [2.838, 4.144, 6.246], [7.627, 9.33, 5.388], [5.653, 1.527, 7.836], [5.161, 0.747, 9.127], [7.677, 0.293, 6.083], [6.146, 0.677, 6.516], [10.421, 4.452, 12.652], [1.78, 9.085, 12.126], [4.106, 5.978, 10.515], [4.238, 10.492, 13.672], [7.079, 5.138, 6.189], [9.073, 0.646, 12.323], [1.261, 4.443, 6.496], [10.301, 7.613, 11.07], [0.442, 7.311, 6.437], [4.263, 9.754, 11.022], [1.574, 8.473, 6.703], [0.241, 3.421, 5.695], [9.214, 2.897, 6.011], [8.552, 6.093, 12.262], [8.537, 1.519, 5.352], [8.112, 7.9, 6.019], [5.745, 7.101, 8.777], [7.882, 7.853, 7.64], [10.353, 6.924, 7.888], [9.903, 5.074, 10.093], [0.554, 2.12, 11.204], [0.914, 8.792, 10.852], [9.947, 0.961, 10.991], [8.74, 7.425, 11.391], [3.144, 7.505, 14.844], [7.291, 6.694, 8.629], [4.309, 4.074, 6.925], [7.982, 10.168, 14.456], [7.912, 10.134, 12.856], [3.362, 9.729, 8.434], [4.557, 2.524, 7.237], [8.149, 4.062, 5.627], [8.451, 0.153, 7.501], [8.473, 1.536, 8.369], [0.112, 10.125, 10.395], [3.824, 0.129, 9.739], [7.405, 5.312, 7.78], [1.598, 8.232, 9.46], [3.285, 7.091, 8.001], [7.002, 2.208, 8.439], [9.685, 7.836, 5.584], [4.966, 9.665, 12.494], [9.196, 4.7, 11.637], [7.997, 6.977, 10.015], [5.02, 8.101, 12.938], [9.492, 1.124, 16.327], [10.013, 4.373, 14.242], [2.168, 2.303, 11.339], [8.924, 1.405, 9.864], [0.374, 3.144, 14.785], [4.376, 4.826, 8.359], [4.342, 6.919, 13.852], [2.636, 3.867, 11.141], [3.618, 5.75, 12.983], [0.084, 5.581, 8.794], [0.984, 4.418, 8.116], [2.803, 1.314, 10.166], [2.643, 1.801, 12.784], [9.368, 2.627, 7.609], [8.399, 4.289, 14.527], [7.318, 6.586, 5.454], [1.026, 5.926, 5.858], [5.529, 4.662, 5.999], [1.676, 9.671, 19.5], [3.842, 6.392, 21.825], [6.329, 1.146, 23.584], [3.842, 9.892, 21.827], [6.48, 3.252, 19.449], [6.371, 6.392, 21.628], [1.124, 6.388, 21.649], [7.726, 4.604, 20.086], [6.328, 4.643, 23.582], [3.53, 1.138, 23.645], [5.414, 1.041, 19.902], [8.769, 8.14, 23.648], [1.084, 4.639, 23.605], [6.329, 8.148, 23.578], [9.098, 2.885, 21.833], [10.47, 5.771, 14.988], [6.377, 9.61, 19.42], [3.749, 6.357, 19.413], [5.121, 7.94, 19.903], [10.436, 4.491, 20.038], [5.078, 4.833, 19.964], [6.371, 9.899, 21.624], [2.381, 6.389, 23.228], [7.78, 8.249, 20.032], [0.591, 6.302, 19.421], [9.494, 1.343, 18.362], [10.216, 1.137, 22.128], [1.068, 1.786, 15.953], [7.622, 9.89, 23.212], [1.02, 6.709, 17.541], [1.125, 9.89, 21.647], [2.575, 4.593, 15.862], [0.581, 2.611, 17.824], [2.38, 2.888, 23.228], [6.623, 5.265, 17.71], [10.213, 4.637, 22.13], [5.872, 2.733, 14.624], [7.622, 6.39, 23.215], [2.38, 9.889, 23.229], [9.098, 9.888, 21.831], [10.455, 8.224, 19.976], [3.219, 9.672, 18.158], [6.373, 2.888, 21.625], [1.382, 3.051, 19.615], [6.788, 8.024, 17.751], [10.44, 1.39, 20.089], [7.621, 2.886, 23.214], [3.529, 8.139, 23.644], [4.96, 4.642, 22.109], [1.745, 6.268, 15.816], [7.116, 6.346, 19.464], [1.126, 2.883, 21.646], [3.844, 2.89, 21.829], [9.112, 8.587, 18.394], [4.007, 1.103, 18.15], [2.322, 7.706, 19.72], [4.959, 8.143, 22.106], [4.961, 1.142, 22.108], [8.169, 8.67, 12.193], [1.085, 8.141, 23.605], [8.768, 4.636, 23.646], [3.006, 1.709, 16.517], [10.214, 8.14, 22.13], [9.038, 6.497, 18.531], [1.016, 0.085, 14.917], [0.227, 10.009, 18.164], [1.085, 1.141, 23.605], [8.771, 1.136, 23.647], [2.328, 4.88, 19.347], [9.099, 6.389, 21.836], [3.528, 4.641, 23.643], [5.632, 10.48, 17.445], [4.763, 4.417, 16.311], [6.4, 10.466, 12.342], [9.223, 8.312, 16.388], [2.52, 1.284, 19.545], [7.867, 2.478, 18.197], [2.243, 10.397, 13.445], [8.101, 6.321, 16.163], [4.733, 8.457, 16.621], [5.208, 2.771, 17.851], [8.066, 3.629, 11.596], [5.048, 3.765, 12.185], [9.747, 9.889, 15.389], [6.888, 3.776, 13.156], [4.507, 2.05, 13.358], [3.929, 6.499, 17.473], [7.073, 1.406, 16.103], [8.094, 10.369, 18.622], [5.513, 6.411, 14.885]]}, "structure_after_r2SCAN": {"cell_angstrom": [10.5, 10.5, 29.0], "elements": "Si Si Si O O Si O Si O O O O O Si O Si O Si O O O Si O O Si O O O O O Si Si Si O Si Si O Si O O O O Si O Si O O O O O Si Si O O O Si Si O O O Si O O Si O O O O O O O O Hf O O O Hf O O O O O O O O O O O Hf Hf O O O O Hf O Hf Hf Hf Hf Hf O O O O Hf O Hf O Hf Hf O O O O Hf O O Hf O Hf Hf Hf O O Hf Hf O Hf Hf O O O O Hf O O O O O O O O O La O O O O Mg La La O O O Mg Mg Mg O La O O", "tags": "100000100111101010100010000011111100110000011010001111111110111101101000122212212212222111111221112121211212122211211122211221112212212111221221111111111111111111", "positions_angstrom": [[3.886, 4.715, 11.608], [4.351, 6.326, 8.935], [2.448, 8.462, 8.086], [2.838, 4.144, 6.246], [7.627, 9.33, 5.388], [5.653, 1.527, 7.836], [5.186, 0.722, 9.115], [7.677, 0.293, 6.083], [6.146, 0.677, 6.516], [10.409, 4.316, 12.461], [1.798, 8.94, 12.1], [4.068, 5.942, 10.49], [4.353, 10.374, 13.585], [7.079, 5.138, 6.189], [9.079, 0.593, 12.315], [1.261, 4.443, 6.496], [10.359, 7.425, 11.004], [0.442, 7.311, 6.437], [4.266, 9.684, 10.966], [1.574, 8.473, 6.703], [0.241, 3.421, 5.695], [9.214, 2.897, 6.011], [8.521, 5.96, 12.188], [8.537, 1.519, 5.352], [8.112, 7.9, 6.019], [5.745, 7.101, 8.777], [7.882, 7.853, 7.64], [10.353, 6.924, 7.888], [9.775, 4.986, 9.981], [0.579, 1.998, 11.173], [0.91, 8.677, 10.842], [9.953, 0.868, 10.981], [8.795, 7.312, 11.382], [3.241, 7.462, 14.706], [7.291, 6.694, 8.629], [4.309, 4.074, 6.925], [7.968, 10.076, 14.415], [7.959, 10.026, 12.823], [3.362, 9.729, 8.434], [4.557, 2.524, 7.237], [8.149, 4.062, 5.627], [8.451, 0.153, 7.501], [8.473, 1.536, 8.369], [0.06, 9.99, 10.419], [3.847, 0.108, 9.724], [7.405, 5.312, 7.78], [1.6, 8.198, 9.436], [3.285, 7.091, 8.001], [7.002, 2.208, 8.439], [9.685, 7.836, 5.584], [5.042, 9.542, 12.392], [9.135, 4.57, 11.525], [7.99, 7.01, 10.006], [5.082, 7.965, 12.773], [9.61, 1.036, 16.143], [10.076, 4.231, 14.069], [2.178, 2.227, 11.329], [8.955, 1.34, 9.841], [0.453, 3.002, 14.562], [4.376, 4.826, 8.359], [4.404, 6.815, 13.728], [2.607, 3.796, 11.11], [3.598, 5.661, 12.919], [0.064, 5.571, 8.787], [0.984, 4.418, 8.116], [2.828, 1.286, 10.13], [2.675, 1.682, 12.749], [9.368, 2.627, 7.609], [8.47, 4.131, 14.378], [7.318, 6.586, 5.454], [1.026, 5.926, 5.858], [5.529, 4.662, 5.999], [1.786, 9.517, 19.294], [3.996, 6.217, 21.618], [6.483, 0.971, 23.377], [3.996, 9.717, 21.62], [6.602, 3.058, 19.288], [6.525, 6.218, 21.421], [1.278, 6.213, 21.442], [7.854, 4.421, 19.886], [6.482, 4.469, 23.375], [3.683, 0.964, 23.438], [5.553, 0.886, 19.703], [8.923, 7.965, 23.441], [1.237, 4.464, 23.398], [6.483, 7.974, 23.371], [9.252, 2.71, 21.626], [10.551, 5.64, 14.775], [6.547, 9.45, 19.239], [3.875, 6.203, 19.244], [5.266, 7.779, 19.668], [10.58, 4.318, 19.828], [5.215, 4.657, 19.752], [6.525, 9.724, 21.417], [2.534, 6.214, 23.021], [7.925, 8.075, 19.833], [0.721, 6.136, 19.223], [9.649, 1.173, 18.174], [10.37, 0.962, 21.921], [1.198, 1.698, 15.767], [7.776, 9.716, 23.005], [1.14, 6.555, 17.347], [1.279, 9.716, 21.44], [2.624, 4.493, 15.643], [0.728, 2.456, 17.632], [2.534, 2.713, 23.021], [6.74, 5.15, 17.485], [10.367, 4.462, 21.923], [5.918, 2.659, 14.51], [7.775, 6.215, 23.008], [2.534, 9.715, 23.022], [9.252, 9.713, 21.624], [10.592, 8.066, 19.761], [3.326, 9.531, 17.937], [6.527, 2.714, 21.418], [1.533, 2.897, 19.423], [6.988, 7.896, 17.535], [10.614, 1.196, 19.886], [7.775, 2.712, 23.007], [3.683, 7.964, 23.437], [5.114, 4.467, 21.902], [1.816, 6.172, 15.602], [7.269, 6.162, 19.266], [1.28, 2.709, 21.439], [3.998, 2.716, 21.622], [9.245, 8.414, 18.174], [4.134, 0.943, 17.943], [2.458, 7.557, 19.521], [5.113, 7.968, 21.899], [5.115, 0.967, 21.901], [8.367, 8.552, 12.27], [1.238, 7.966, 23.398], [8.921, 4.462, 23.439], [3.164, 1.623, 16.297], [10.368, 7.965, 21.923], [9.177, 6.323, 18.327], [1.125, -0.044, 14.815], [0.355, 9.847, 17.94], [1.239, 0.966, 23.398], [8.925, 0.961, 23.44], [2.471, 4.716, 19.143], [9.253, 6.214, 21.629], [3.682, 4.466, 23.436], [5.762, 10.334, 17.255], [4.817, 4.281, 16.183], [6.493, 10.265, 12.165], [9.388, 8.149, 16.164], [2.679, 1.144, 19.34], [8.019, 2.308, 18.076], [2.355, 10.237, 13.383], [8.198, 6.18, 15.962], [4.877, 8.304, 16.496], [5.378, 2.59, 17.642], [7.995, 3.513, 11.471], [5.035, 3.683, 12.09], [9.841, 9.787, 15.258], [6.878, 3.681, 13.06], [4.503, 1.958, 13.366], [4.032, 6.344, 17.301], [7.174, 1.359, 16.007], [8.241, 10.206, 18.419], [5.597, 6.268, 14.7]]}, "run_times": ["melt and quench of 2 cells with the learned potential PET-MAD, 64 runs (162 atoms): 2,331 to 4,431 s each on 4 vCPUs (AMD EPYC, Intel Xeon).", "r²SCAN relaxation, 128 runs (162 atoms): 132 to 919 s each on 16 vCPUs (AMD EPYC, Intel Xeon).", "HSE06 single point, 4 runs (162 atoms): 407 to 680 s each on 16 vCPUs (AMD EPYC, Intel Xeon)."]}